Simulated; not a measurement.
{"formula": "Rb3NpF7", "space_group": "Cm", "property": "relaxed structure and formation energy", "method": {"name": "r²SCAN+U (U = 1 eV on Np)", "program": "dft", "known_error": "On 18 oxides and halides of Np and Pu in our tests, each left out of the fit of its elements' energies, it missed measured formation enthalpies by 0.04 eV per atom on average, but, partly against estimated enthalpies, it put some halides 0.05 to 0.27 too low."}, "notes": ["A learned potential took the relaxation's first steps, and DFT finished it. No distortion of lower symmetry was looked for, except any that an order of spins or orbitals brings, so the crystal may be unstable against one.", "The values with spin–orbit coupling rest on a further run, with no atom moved and the spins started along c. All the others leave it out.", "The hull is built from a list of measured and predicted phases of these elements, in the same method. Most of those were relaxed by a learned potential and then loosely by DFT, which in a few left the potential's cell as it was.", "The energies of the metals with a U, and of O₂, F₂ and Cl₂, each have a shift that is fitted to measured formation enthalpies.", "In our tests on halides, partly against estimated enthalpies, the method favoured trivalent Np too much, by up to 0.25 eV per atom, which bears on the energy above the hull.", "A label such as Rb1 counts that element's sites, in the structure's order.", "The formation energy is relative to bcc Rb, Np's fitted energy and F₂'s fitted energy.", "Our list of phases has no other structure of this formula, so none was compared.", "The moments on neptunium are the spins alone, without the orbital moment, which opposes the spin and is usually as large or larger. The real moments on neptunium, and their order, may be quite different, or they may vanish.", "Neptunium has no stable isotope, so this crystal is radioactive.", "The formation energy isn't corrected for spin–orbit coupling.", "In our tests on NpO₂ and PuO₂, the gap in r²SCAN+U was 0.9 to 1.4 eV too narrow (against the measured gaps in McCleskey et al., J. Appl. Phys. 113, 013515, 2013).", "With spin–orbit coupling a gap in r²SCAN+U is usually too narrow, so it needn't be nearer the real one than the gap without.", "r²SCAN+U can choose the wrong magnetic order, or give one to a crystal that really has none."], "caution": "Some of these results are doubtful; see the notes after them.", "structure": {"cell": {"a": 9.065, "b": 8.587, "c": 7.352, "beta": 124.57}, "sites": [["Rb", "2a", 0, 0, 0], ["Rb", "4b", 0.0027, 0.2639, 0.5181], ["Np", "2a", 0.4589, 0, 0.9856], ["F", "2a", 0.1507, 0, 0.7645], ["F", "2a", 0.3639, 0, 0.2081], ["F", "2a", 0.6379, 0, 0.8695], ["F", "4b", 0.1319, 0.3194, 0.23], ["F", "4b", 0.3689, 0.214, 0.7758]], "relaxed_in": "r²SCAN+U (U = 1 eV on Np)", "before_relaxation": {"source": "a calculated one from the Alexandria database", "space_group": "Cm", "cell": {"a": 9.16, "b": 8.746, "c": 7.419, "beta": 124.69}, "sites": [["Rb", "2a", 0, 0, 0], ["Rb", "4b", 0.0029, 0.2632, 0.5223], ["Np", "2a", 0.4605, 0, 0.9903], ["F", "2a", 0.1515, 0, 0.7661], ["F", "2a", 0.3647, 0, 0.2107], ["F", "2a", 0.638, 0, 0.8744], ["F", "4b", 0.1336, 0.3228, 0.2345], ["F", "4b", 0.37, 0.2117, 0.782]]}}, "values": {"formation_energy_eV_per_atom": -3.484, "energy_above_hull_meV_per_atom": 3, "band_gap_eV": 2.76, "gap_is_direct": true, "least_direct_gap_eV": 2.76, "density_g_per_cm3": 4.41, "volume_Å3_per_atom": 21.42, "magnetic_order": "ferromagnetic", "kind_of_order_is_decided_in_this_method": false, "net_moment_μB_per_formula_unit": 3.0, "band_gap_with_spin_orbit_eV": 2.63, "dimensions_of_bonding": 3, "is_polar": true, "nearest_neighbours_Å": {"Np–F": 2.21, "Rb–F": 2.73}, "neighbours": {"Rb1": "7 F at 2.74 to 3.08 Å", "Rb2": "7 F at 2.73 to 2.98 Å", "Np": "7 F at 2.21 to 2.30 Å", "F1, F2, F3 and F5": "1 Np at 2.22 to 2.30 Å and 3 Rb at 2.73 to 2.95 Å", "F4": "1 Np at 2.21 Å and 3 Rb (1 at 2.87, 1 at 2.98 and 1 at 3.08 Å)"}, "lowest_mixture_of_other_formulas": [{"formula": "Rb2NpF6", "space_group": "Cmcm", "share_of_atoms": 0.545, "formation_energy_eV_per_atom": -3.613, "structure_is_by_analogy": true}, {"formula": "Rb5NpF9", "space_group": "Cmc2_1", "share_of_atoms": 0.455, "formation_energy_eV_per_atom": -3.337, "structure_is_by_analogy": true}], "energy_above_that_mixture_meV_per_atom": 3}, "notes_on_the_results": {"notes": ["The lowest orders that were compared lie within 1 meV per magnetic atom of each other, so in this method the crystal would order only below about 10 K, if at all, unless other pairs of spins couple more strongly.", "The relaxed crystal is itself among the listed phases, one from OQMD.", "The magnetic order is undecided, since the lowest states are too close to rank with confidence.", "Occupations of the f shells' natural orbitals, out of 1 for each spin, with U = 1 eV on Np: Np, majority 1.00 × 3, 0.11, 0.08 × 2, 0.03 and minority 0.09, 0.07, 0.06, 0.03 × 4. These 5f orbitals are found without spin–orbit coupling, which would mix them, so the real states are combinations of them.", "The electrons with a U may settle in several states, and this is the lowest that a search found in this cell.", "The band gap is direct, at the zone-boundary point k = (0, 0, 0.5). Both edges of the gap belong to the majority spin. Here k is in the reciprocal axes of the conventional cell."]}, "run_times": {"relaxation_and_ground_state": ["The learned potential PET-OMat, first guess at the structure, which DFT may not use (11 atoms): 6 s on 4 vCPUs (AMD EPYC).", "r²SCAN+U single point, 11 runs: from 18 s (11 atoms, 24 k-points, spin-polarised, light settings) to 46 s (22 atoms, 16 k-points, spin-polarised, light settings) on 4 vCPUs, summing to 5.2 min.", "r²SCAN+U single point, 4 runs (spin-polarised): from 16 s (22 atoms, 24 k-points, light settings) to 59 s (11 atoms, 180 k-points) on 16 vCPUs, summing to 2.5 min.", "r²SCAN+U search for the lowest filling of the orbitals, 2 runs (11 atoms, 12 k-points, spin-polarised, light settings): 8 to 67 s each on 4 vCPUs.", "r²SCAN+U relaxation (11 atoms, 36 k-points, spin-polarised, 8 steps): 48 s on 16 vCPUs (AMD EPYC).", "r²SCAN+U single point with band energies, 2 runs (11 atoms, 180 k-points, spin-polarised): 34 s (bands at 72 k-points) and 37 s (bands at 107 k-points) on 16 vCPUs (AMD EPYC).", "r²SCAN+U single point with band energies (11 atoms, 32 k-points, bands at 15 k-points, spin-polarised): 39 s on 4 vCPUs (Intel Xeon).", "r²SCAN+U+SOC single point with band energies, 2 runs (11 atoms, 32 k-points): 32 s (bands at 15 k-points) and 4.2 min (with a search for the band edges over many further k-points) on 16 vCPUs (AMD EPYC).", "Together these used 2.9 vCPU-hours."]}}